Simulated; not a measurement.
{"formula": "Cs2Am(AsO4)2", "space_group": "I4_1/amd", "property": "electric field gradients and quadrupole couplings", "method": {"name": "r²SCAN", "program": "dft", "known_error": "In our tests on 74 crystals, none a known magnet or with a U, 83 quadrupole couplings lay typically 10% from the measured ones, but small ones can be far off, and in four salts with nearly degenerate d orbitals Fe's Mössbauer splittings were mostly 1.6 to 3 times too large."}, "notes": ["The gradients are for atoms at rest. Vzz is the tensor's principal value of largest size. A coupling is the size of eQVzz/h, for the isotope's tabulated quadrupole moment Q (Stone, IAEA, INDC(NDS)-0833, 2021). A site's number counts its element's sites in the structure's order.", "Spin–orbit coupling is left out, which can move the gradients at and beside Am. In our tests it moved some heavy elements' by next to nothing, and Bi's in Bi₂Se₃ by over half.", "The gradients are those of the magnetic state, whose order, uneven filling of the orbitals or slight distortion can give a site a gradient or an asymmetry that the structure's symmetry forbids. Where it makes a site's atoms differ, the largest is given. An NQR line leaves out the hyperfine field of that order, which would split it.", "The remaining notes are on the crystal's structure and ground state.", "Nearly all the compounds of Am from which the hull is built are copies of like elements' compounds, so a missing competing phase is likelier than usual.", "A partly filled 5f shell has several states in r²SCAN, and a calculation can end in one that is up to 0.1 eV per atom above the lowest, with another gap and another ranking of the magnetic orders. In our tests against measurement, r²SCAN bound trivalent americium too weakly, by about 0.8 eV for each Am atom, and tetravalent by 0.4. So it can make americium divalent where it really isn't.", "r²SCAN puts the filled 5f levels of americium too high and the empty ones too low, so the real gap may be much wider than r²SCAN's, as it was by 1.5 to 2 eV in our tests of three dioxides.", "r²SCAN can choose the wrong magnetic order, or give one to a crystal that really has none."], "caution": "Some of these results are doubtful; see the notes after them.", "structure": {"origin_choice": 2, "cell": {"a": 7.275, "c": 18.098}, "sites": [["Cs", "8c", 0, 0, 0], ["Am", "4b", 0, 0.25, 0.375], ["As", "8e", 0, 0.25, 0.198], ["O", "16h", 0, 0.0649, 0.6083], ["O", "16h", 0, 0.0734, 0.2585]], "relaxed_in": "r²SCAN", "starting_structure": "a guess, made by putting other elements into another crystal's structure, with its cell estimated from like compounds, by learned potentials and a fit to DFT's volumes"}, "values": {"sites": {"Cs": {"Vzz_1e21_V_per_m2": 20.2, "asymmetry": 0.77, "isotope": "133Cs", "quadrupole_coupling_size_MHz": 1.67, "highest_NQR_line_MHz": 0.336}, "Am": {"Vzz_1e21_V_per_m2": null}, "As": {"Vzz_1e21_V_per_m2": -1.89, "asymmetry": 0.98, "isotope": "75As", "quadrupole_coupling_size_MHz": 14.2, "highest_NQR_line_MHz": 8.15}, "O1": {"Vzz_1e21_V_per_m2": 13.2, "asymmetry": 0.12, "isotope": "17O", "quadrupole_coupling_size_MHz": 8.18, "highest_NQR_line_MHz": 2.45}, "O2": {"Vzz_1e21_V_per_m2": 10.7, "asymmetry": 0.26, "isotope": "17O", "quadrupole_coupling_size_MHz": 6.62, "highest_NQR_line_MHz": 1.96}}}, "ground_state": {"method": "r²SCAN", "program": "dft", "energy_above_hull_meV_per_atom": 36, "magnetic_order": "ferromagnetic"}, "notes_on_the_results": {"notes": ["In 10²¹ V/m², Vzz comes out as +16.6 (asymmetry 0.00) at Am. That isn't given as a value, since the f shell may be partly filled, and this calculation can't be relied on for which of its orbitals are filled.", "By Löwdin's projections, As's p orbital along the axis of Vzz holds 0.66 electrons, and the two across it 0.67 each on average. These counts move charge from anions to cations, so they compare only between sites with like neighbours, and to about 0.03 electron. In our tests an imbalance of under 0.2 electron followed the gradient poorly.", "Where the asymmetry is near 1, Vzz's sign and axis say little.", "The remaining notes are on the crystal's structure and ground state.", "The ground state's moments on americium are the spins alone, without the orbital moments that spin–orbit coupling brings. The real moments on americium, and their order, may be quite different, or they may vanish."]}, "run_times": {"this_property": ["r²SCAN single point with electric field gradients (26 atoms, 100 k-points, spin-polarised): 57 s on 16 vCPUs (Intel Xeon).", "r²SCAN single point (26 atoms, 100 k-points, spin-polarised): 61 s on 16 vCPUs (Intel Xeon).", "Together these used 31 vCPU-minutes."]}}